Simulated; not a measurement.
{"formula": "Ni2PtSi", "space_group": "P4/mmm", "property": "optical response and colour of a metal", "method": {"name": "r²SCAN", "program": "dft", "known_error": "In our tests on 21 metals, its reflectance near 633 nm missed the measured one by 4 percentage points in the median, but by 19 to 28 in copper, TiN and AuAl₂, and in an earlier test by 38 in VN."}, "notes": ["The spectrum is that of independent particles, without local fields or spin–orbit coupling. The free electrons' damping isn't calculated, but taken as 0.1 eV. The transitions between bands are smeared by 0.1 eV, and their lifetimes, which would smooth peaks and dips, are left out.", "A reflectance is a flat surface's at normal incidence, and the colour is that of its mirror reflection in daylight. They and ε are means over polarisations. The film is free-standing and has that mean ε, and the sunlight is AM1.5G. The sphere is far smaller than the wavelength, and a value for a range is a mean over photon energy.", "The lowest plasmon is taken as the first energy at which ε₁ rises through zero with an ε₂ under 2, or under 5 if that zero is sharp. The strongest peak of energy loss can lie far higher. Over 8 eV ε₁ often grazes zero, so the plasmon can be many eV wide, and another zero could have counted. Its energy hasn't been tested against measurement."], "structure": {"cell": {"a": 3.604, "c": 3.65}, "sites": [["Ni", "2e", 0, 0.5, 0.5], ["Pt", "1a", 0, 0, 0], ["Si", "1c", 0.5, 0.5, 0]], "relaxed_in": "r²SCAN", "starting_structure": "a calculated one from the Alexandria database"}, "values": {"unscreened_plasma_energy_of_free_electrons_eV": 2.52, "least_unscreened_plasma_energy_over_polarisations_eV": 2.43, "polarisation_of_plasmon_and_onset": "none, as they are those of the mean ε", "lowest_plasmon_eV": 18.79, "interband_onset_eV": null, "reflectance_percent": {"450 nm": 62, "550 nm": 65, "633 nm": 68, "650 nm": 68}, "permittivity_at_633_nm": {"ε1": -8.5, "ε2": 40}, "interband_ε2": {"0.5 eV": 19, "0.75 eV": 21, "1 eV": 31, "1.25 eV": 47, "1.5 eV": 53, "2 eV": 38, "3 eV": 12, "5 eV": 7.5}, "plasmonic_quality_−ε1/ε2_at_633_nm": 0.21, "colour_CIELAB": {"L*": 85, "a*": 0, "b*": 4, "C*": 4}, "sunlight_absorbed_by_an_opaque_piece_percent": 38, "daylight_through_a_10_nm_film_percent": 14, "width_of_hyperbolic_range_eV": 0.0, "absorption_of_a_small_sphere_in_water_um2_per_um3": {"400 to 700 nm": 13, "700 to 1350 nm": 2.0}, "mean_interband_ε2_from_800_to_2500_nm": 35}, "ground_state": {"method": "r²SCAN", "program": "dft", "energy_above_hull_meV_per_atom": 64, "magnetic_order": "none"}, "notes_on_the_results": {"notes": ["The free electrons' plasma energy is 2.52 eV (2.6 across c and 2.4 along c). The mean ε₁ first rises through zero at 0.33 eV, but with an ε₂ of 33 that is too damped to count as a plasmon. The lowest zero that is sharp, or has little loss, is the plasmon at 18.79 eV.", "Up to 8 eV, the mean ε₂ of the transitions between bands has local peaks of 58 at 1.6 eV and 8.3 at 6.2 eV. It is already over 1 at 0.3 eV, the lowest energy that is looked at, so no onset is given. A clear window, in which it stays under 1 just above the plasmon, is looked for only where the plasmon lies under 5 eV.", "The absorption of a small sphere of it in water has no strong, clear peak between 0.5 and 5 eV, but rises to 61 μm² per μm³ by 5 eV. The sphere's plasmon needs ε₁ near −3.5 and a small ε₂.", "From 7.17 eV to 8 eV, the highest that is looked at, ε₁ is negative for one polarisation and positive for another, and that is the widest of several such stretches. But to count as hyperbolic it has to be larger in size than ε₂ in both, and no such range is 0.05 eV wide. Within that stretch it comes nearest at 7.34 eV, where ε is −1.1 + 7.7i across c and 0.83 + 5.8i along c.", "The remaining notes are on the crystal's structure and ground state.", "Another structure of this formula, one from Alexandria in space group Fmmm, lies 14 meV per atom below the crystal."]}, "run_times": {"this_property": ["r²SCAN single point with independent-particle optics (4 atoms, 1,152 k-points, 288-point k-mesh for the optics, 63 bands, k·p interpolation between the k-points): 45 s on 4 vCPUs (Intel Xeon)."]}}